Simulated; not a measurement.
{"formula": "Cu7Ag", "space_group": "Fm-3m", "property": "relaxed structure and formation energy", "method": {"name": "r²SCAN", "program": "dft", "known_error": "On alloys and other crystals with few anions or none in our tests, it missed measured formation enthalpies by 0.05 eV per atom and volumes by 1.5% on average. Its competing phases and elements may have used one too. Put on one zero, their energies agreed within 0.13 meV per atom in nine of ten, but about one magnetic run in fifty ended in another state."}, "notes": ["A learned potential took the relaxation's first steps, and DFT finished it. No distortion of lower symmetry was looked for, except any that an order of spins or orbitals brings, so the crystal may be unstable against one.", "The hull is built from a list of measured and predicted phases of these elements, in the same method. Most of those were relaxed by a learned potential and then loosely by DFT, which in a few left the potential's cell as it was.", "In our tests the cohesive energies of 22 transition metals missed by 0.4 eV per atom on average, and a compound carries its elements' errors in proportion.", "The states at the Fermi level are averaged over about 0.1 eV.", "A label such as Cu1 counts that element's sites, in the structure's order.", "The formation energy is relative to fcc Cu and fcc Ag."], "values": {"formation_energy_eV_per_atom": 0.071, "energy_above_hull_meV_per_atom": 71, "cohesive_energy_eV_per_atom": 3.7, "band_gap_eV": 0.0, "states_at_fermi_level_per_eV_per_atom": 0.28, "unenhanced_sommerfeld_coefficient_mJ_per_K2_per_mol_of_atoms": 0.65, "density_g_per_cm3": 9.38, "volume_Å3_per_atom": 12.23, "magnetic_order": "none", "dimensions_of_bonding": 3, "is_polar": false, "nearest_neighbours_Å": {"Cu–Ag": 2.59, "Cu–Cu": 2.59}, "neighbours": {"Cu1": "12 Cu at 2.59 Å [cuboctahedron]", "Cu2": "10 Cu at 2.59 Å and 2 Ag at 2.59 Å [cuboctahedron]", "Ag": "12 Cu at 2.59 Å [cuboctahedron]"}, "lowest_mixture_of_other_formulas": [{"formula": "Cu", "share_of_atoms": 0.875}, {"formula": "Ag", "share_of_atoms": 0.125}], "energy_above_that_mixture_meV_per_atom": 71}, "structure": {"cell": {"a": 7.315}, "sites": [["Cu", "4a", 0, 0, 0], ["Cu", "24d", 0, 0.25, 0.25], ["Ag", "4b", 0.5, 0.5, 0.5]], "relaxed_in": "r²SCAN", "before_relaxation": {"source": "an ordered model of a disordered alloy, made by putting other elements into a structure from the Materials Project or the Crystallography Open Database and relaxing it with the learned potential PET-OMat", "space_group": "Fm-3m", "cell": {"a": 7.388}, "sites": [["Cu", "4a", 0, 0, 0], ["Cu", "24d", 0, 0.25, 0.25], ["Ag", "4b", 0.5, 0.5, 0.5]]}}, "notes_on_the_results": {"notes": ["Another structure of this formula, one from OQMD in space group Pmmm, lies 20 meV per atom below the crystal. That structure has a formation energy of 0.051 eV per atom and 12.2 Å³ per atom, and is listed with 8 atoms in its primitive cell. On its own mesh of k-points, that structure's gap is zero in r²SCAN.", "No lower state came from starting with parallel spins.", "Its electrons could fill whole bands, but these overlap the next by at least 1.98 eV."]}, "run_times": {"relaxation_and_ground_state": ["The learned potential PET-MAD, first guess at the structure, which DFT may not use (8 atoms): 12 s on 4 vCPUs (Intel Xeon).", "r²SCAN single point, 5 runs (8 atoms): from 2 s (7×7×7 k-mesh, light settings) to 17 s (1,024 k-points) on 4 vCPUs, summing to 34 s.", "r²SCAN relaxation (8 atoms, 7×7×7 k-mesh, 5 steps): 16 s on 4 vCPUs (Intel Xeon Platinum 8375C).", "r²SCAN single point with band energies (8 atoms, 432 k-points, bands at 96 k-points): 7 s on 4 vCPUs (AMD EPYC 9R45).", "Together these used 4.6 vCPU-minutes."]}}